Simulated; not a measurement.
{"material": "amorphous Be₀.₈Ti₀.₂O₁.₀₃N₀.₁₁ on GaN", "family": "amorphous insulators on GaN and silicon carbide", "design": {"channel": "GaN", "host": "Be", "guest": "Ti", "share": 0.2, "nitrogen": 0.1}, "what": "one periodic stack of amorphous Be₀.₈Ti₀.₂O₁.₀₃N₀.₁₁ and GaN(0001), with two interfaces", "formula": "Be52Ga120Ti13H18N128O75", "method": "Quenched from the melt with the learned potential PET-MAD, and partly relaxed in r²SCAN with the channel's inner planes held. The barriers use this stack's line-up, HSE06 edges for the channel, and dielectric-dependent PBE0 edges for the vibrating glass. The channel is two mirrored halves, whose backs are capped with hydrogen and face each other across a gap.", "check_against_measurements": {"summary": "Barriers for holes were compared with 18 photoemission values from three groups, mostly of simple oxides on GaN. A change of insulator within one group's values was 0.63 eV off, against 1.03 eV for predicting no change, but among the metal oxides alone it was hardly better than predicting no change. Barriers for electrons failed the same check (1.6 eV off, no better than no change), and oxynitrides, the interface's own dipole and the other properties are unchecked.", "properties": {"barrier for holes": {"bar": "missed, with an error in a change of 0.63 eV, where 0.5 was allowed and predicting no change gives 1.03", "least_change_taken_as_resolved": "0.65 eV"}}, "failed": {"barrier for electrons": "an error in a change of 1.63 eV, against a bar of 0.50 and 1.60 for predicting no change"}}, "known_limit": "Against 12 measured cases on GaN and SiC, ten of this method's conduction edges were within about 0.8 eV, as often high as low. MgO's was about 3 eV too low, and that of an oxide of Al and Ti 1.5 eV too high. So a change in the barrier for electrons between insulators was no better than predicting none.", "caveats": ["By our own rule, a cell is partly crystallised if its cations' strongest Bragg peak is over half a perfect crystal's. Glassy ones have 0.15 to 0.4 of it, and some lie between.", "The hybrid's gaps of these glasses can miss those of real films by about 2 eV either way. Silica's is 9.9 eV against a measured 8.9 (Afanas'ev and Stesmans, 2000), and MgO's barriers on GaN are 2.3 eV for holes and 0.1 for electrons, against a measured 1.2 and 2.8 (Supardan and colleagues, 2019)."], "quench_ps": 15.0, "partly_crystallised": false, "strongest_bragg_peak_of_the_cations": 0.176, "barriers_ev": {"electrons": 1.428, "holes": 1.009}, "r2scan_gap_at_one_k_point_ev": 2.3, "largest_force_left_ev_angstrom": 0.049, "structure_from_learned_potential": {"lattice_angstrom": [[9.567, 5.524, 0.0], [-9.567, 5.524, 0.0], [0.0, 0.0, 44.034]], "sites_fractional": [["Ga", 0.9985, 0.5037, 0.6364], ["Ga", 0.1683, 0.8312, 0.6379], ["Ga", 0.0027, 0.9983, 0.636], ["Ga", 0.161, 0.3304, 0.6377], ["Ga", 0.3246, 0.6548, 0.6393], ["Ga", 0.337, 0.1676, 0.6384], ["Ga", 0.5031, 0.5087, 0.638], ["Ga", 0.6658, 0.8319, 0.632], ["Ga", 0.4924, 0.9896, 0.6388], ["Ga", 0.6623, 0.3301, 0.6364], ["Ga", 0.8284, 0.6616, 0.6346], ["Ga", 0.8276, 0.1642, 0.6364], ["N", 0.1655, 0.6661, 0.6221], ["N", 0.3335, 0.9996, 0.6229], ["N", 0.1697, 0.1677, 0.6231], ["N", 0.3293, 0.4925, 0.6228], ["N", 0.4914, 0.8251, 0.6224], ["N", 0.4998, 0.338, 0.6237], ["N", 0.6664, 0.6659, 0.6198], ["N", 0.8377, 0.0036, 0.6216], ["N", 0.6588, 0.1598, 0.6234], ["N", 0.8284, 0.4941, 0.6213], ["N", 0.9999, 0.8299, 0.6233], ["N", 0.995, 0.3333, 0.6231], ["Ga", 0.1672, 0.667, 0.5783], ["Ga", 0.3337, 0.0, 0.5787], ["Ga", 0.168, 0.1677, 0.5786], ["Ga", 0.3331, 0.4995, 0.5787], ["Ga", 0.4973, 0.832, 0.5783], ["Ga", 0.4997, 0.3344, 0.5788], ["Ga", 0.6661, 0.6655, 0.5767], ["Ga", 0.8348, 0.0012, 0.5775], ["Ga", 0.6651, 0.1652, 0.5785], ["Ga", 0.8328, 0.4989, 0.5776], ["Ga", 0.0006, 0.8329, 0.5783], ["Ga", 0.9998, 0.3337, 0.5784], ["N", 0.0, 0.5, 0.5637], ["N", 0.1667, 0.8333, 0.5637], ["N", 0.0, 0.0, 0.5637], ["N", 0.1667, 0.3333, 0.5637], ["N", 0.3333, 0.6667, 0.5637], ["N", 0.3333, 0.1667, 0.5637], ["N", 0.5, 0.5, 0.5637], ["N", 0.6667, 0.8333, 0.5637], ["N", 0.5, 0.0, 0.5637], ["N", 0.6667, 0.3333, 0.5637], ["N", 0.8333, 0.6667, 0.5637], ["N", 0.8333, 0.1667, 0.5637], ["Ga", 0.0, 0.5, 0.5192], ["Ga", 0.1667, 0.8333, 0.5192], ["Ga", 0.0, 0.0, 0.5192], ["Ga", 0.1667, 0.3333, 0.5192], ["Ga", 0.3333, 0.6667, 0.5192], ["Ga", 0.3333, 0.1667, 0.5192], ["Ga", 0.5, 0.5, 0.5192], ["Ga", 0.6667, 0.8333, 0.5192], ["Ga", 0.5, 0.0, 0.5192], ["Ga", 0.6667, 0.3333, 0.5192], ["Ga", 0.8333, 0.6667, 0.5192], ["Ga", 0.8333, 0.1667, 0.5192], ["N", 0.1667, 0.6667, 0.5047], ["N", 0.3333, 1.0, 0.5047], ["N", 0.1667, 0.1667, 0.5047], ["N", 0.3333, 0.5, 0.5047], ["N", 0.5, 0.8333, 0.5047], ["N", 0.5, 0.3333, 0.5047], ["N", 0.6667, 0.6667, 0.5047], ["N", 0.8333, 1.0, 0.5047], ["N", 0.6667, 0.1667, 0.5047], ["N", 0.8333, 0.5, 0.5047], ["N", 0.0, 0.8333, 0.5047], ["N", 1.0, 0.3333, 0.5047], ["Ga", 0.1667, 0.6667, 0.4602], ["Ga", 0.3333, 1.0, 0.4602], ["Ga", 0.1667, 0.1667, 0.4602], ["Ga", 0.3333, 0.5, 0.4602], ["Ga", 0.5, 0.8333, 0.4602], ["Ga", 0.5, 0.3333, 0.4602], ["Ga", 0.6667, 0.6667, 0.4602], ["Ga", 0.8333, 1.0, 0.4602], ["Ga", 0.6667, 0.1667, 0.4602], ["Ga", 0.8333, 0.5, 0.4602], ["Ga", 0.0, 0.8333, 0.4602], ["Ga", 1.0, 0.3333, 0.4602], ["N", 0.0, 0.5, 0.4457], ["N", 0.1667, 0.8333, 0.4457], ["N", 0.0, 0.0, 0.4457], ["N", 0.1667, 0.3333, 0.4457], ["N", 0.3333, 0.6667, 0.4457], ["N", 0.3333, 0.1667, 0.4457], ["N", 0.5, 0.5, 0.4457], ["N", 0.6667, 0.8333, 0.4457], ["N", 0.5, 0.0, 0.4457], ["N", 0.6667, 0.3333, 0.4457], ["N", 0.8333, 0.6667, 0.4457], ["N", 0.8333, 0.1667, 0.4457], ["Ga", 0.0, 0.5, 0.4013], ["Ga", 0.1667, 0.8333, 0.4013], ["Ga", 0.0, 0.0, 0.4013], ["Ga", 0.1667, 0.3333, 0.4013], ["Ga", 0.3333, 0.6667, 0.4013], ["Ga", 0.3333, 0.1667, 0.4013], ["Ga", 0.5, 0.5, 0.4013], ["Ga", 0.6667, 0.8333, 0.4013], ["Ga", 0.5, 0.0, 0.4013], ["Ga", 0.6667, 0.3333, 0.4013], ["Ga", 0.8333, 0.6667, 0.4013], ["Ga", 0.8333, 0.1667, 0.4013], ["N", 0.1667, 0.6667, 0.3867], ["N", 0.3333, 1.0, 0.3867], ["N", 0.1667, 0.1667, 0.3867], ["N", 0.3333, 0.5, 0.3867], ["N", 0.5, 0.8333, 0.3867], ["N", 0.5, 0.3333, 0.3867], ["N", 0.6667, 0.6667, 0.3867], ["N", 0.8333, 1.0, 0.3867], ["N", 0.6667, 0.1667, 0.3867], ["N", 0.8333, 0.5, 0.3867], ["N", 0.0, 0.8333, 0.3867], ["N", 1.0, 0.3333, 0.3867], ["H", 0.3333, 1.0, 0.3636], ["H", 0.1667, 0.1667, 0.3636], ["H", 0.3333, 0.5, 0.3636], ["H", 0.5, 0.8333, 0.3636], ["H", 0.6667, 0.6667, 0.3636], ["H", 0.6667, 0.1667, 0.3636], ["H", 0.8333, 0.5, 0.3636], ["H", 0.0, 0.8333, 0.3636], ["H", 1.0, 0.3333, 0.3636], ["Ga", 0.9983, 0.5019, 0.0009], ["Ga", 0.1652, 0.8334, 0.0012], ["Ga", 0.0049, 0.0031, 0.0015], ["Ga", 0.1623, 0.3319, 0.9985], ["Ga", 0.3317, 0.6678, 0.9971], ["Ga", 0.3345, 0.1697, 0.0018], ["Ga", 0.4996, 0.4981, 0.0001], ["Ga", 0.6692, 0.8277, 0.0001], ["Ga", 0.5046, 0.9931, 0.9991], ["Ga", 0.6603, 0.3289, 0.0014], ["Ga", 0.828, 0.6609, 0.0001], ["Ga", 0.8325, 0.168, 0.0015], ["N", 0.1667, 0.6666, 0.0147], ["N", 0.3372, 0.9995, 0.013], ["N", 0.1663, 0.1696, 0.0155], ["N", 0.3299, 0.4994, 0.0122], ["N", 0.5007, 0.8264, 0.0144], ["N", 0.4976, 0.3332, 0.0166], ["N", 0.6648, 0.662, 0.016], ["N", 0.8344, 0.0, 0.0139], ["N", 0.6635, 0.1627, 0.015], ["N", 0.8302, 0.4955, 0.0151], ["N", 0.9964, 0.831, 0.0144], ["N", 0.9993, 0.3356, 0.0146], ["Ga", 0.1674, 0.6664, 0.0589], ["Ga", 0.3347, 0.0002, 0.0585], ["Ga", 0.1668, 0.1678, 0.0594], ["Ga", 0.333, 0.5003, 0.0578], ["Ga", 0.4999, 0.8319, 0.0586], ["Ga", 0.5, 0.334, 0.0598], ["Ga", 0.6663, 0.6658, 0.0594], ["Ga", 0.8331, 0.9996, 0.0589], ["Ga", 0.6659, 0.166, 0.0591], ["Ga", 0.8329, 0.4994, 0.0592], ["Ga", 0.9991, 0.8325, 0.059], ["Ga", 0.0004, 0.334, 0.059], ["N", 0.0, 0.5, 0.0735], ["N", 0.1667, 0.8333, 0.0735], ["N", 0.0, 0.0, 0.0735], ["N", 0.1667, 0.3333, 0.0735], ["N", 0.3333, 0.6667, 0.0735], ["N", 0.3333, 0.1667, 0.0735], ["N", 0.5, 0.5, 0.0735], ["N", 0.6667, 0.8333, 0.0735], ["N", 0.5, 0.0, 0.0735], ["N", 0.6667, 0.3333, 0.0735], ["N", 0.8333, 0.6667, 0.0735], ["N", 0.8333, 0.1667, 0.0735], ["Ga", 0.0, 0.5, 0.118], ["Ga", 0.1667, 0.8333, 0.118], ["Ga", 0.0, 0.0, 0.118], ["Ga", 0.1667, 0.3333, 0.118], ["Ga", 0.3333, 0.6667, 0.118], ["Ga", 0.3333, 0.1667, 0.118], ["Ga", 0.5, 0.5, 0.118], ["Ga", 0.6667, 0.8333, 0.118], ["Ga", 0.5, 0.0, 0.118], ["Ga", 0.6667, 0.3333, 0.118], ["Ga", 0.8333, 0.6667, 0.118], ["Ga", 0.8333, 0.1667, 0.118], ["N", 0.1667, 0.6667, 0.1325], ["N", 0.3333, 1.0, 0.1325], ["N", 0.1667, 0.1667, 0.1325], ["N", 0.3333, 0.5, 0.1325], ["N", 0.5, 0.8333, 0.1325], ["N", 0.5, 0.3333, 0.1325], ["N", 0.6667, 0.6667, 0.1325], ["N", 0.8333, 1.0, 0.1325], ["N", 0.6667, 0.1667, 0.1325], ["N", 0.8333, 0.5, 0.1325], ["N", 0.0, 0.8333, 0.1325], ["N", 1.0, 0.3333, 0.1325], ["Ga", 0.1667, 0.6667, 0.1769], ["Ga", 0.3333, 1.0, 0.1769], ["Ga", 0.1667, 0.1667, 0.1769], ["Ga", 0.3333, 0.5, 0.1769], ["Ga", 0.5, 0.8333, 0.1769], ["Ga", 0.5, 0.3333, 0.1769], ["Ga", 0.6667, 0.6667, 0.1769], ["Ga", 0.8333, 1.0, 0.1769], ["Ga", 0.6667, 0.1667, 0.1769], ["Ga", 0.8333, 0.5, 0.1769], ["Ga", 0.0, 0.8333, 0.1769], ["Ga", 1.0, 0.3333, 0.1769], ["N", 0.0, 0.5, 0.1915], ["N", 0.1667, 0.8333, 0.1915], ["N", 0.0, 0.0, 0.1915], ["N", 0.1667, 0.3333, 0.1915], ["N", 0.3333, 0.6667, 0.1915], ["N", 0.3333, 0.1667, 0.1915], ["N", 0.5, 0.5, 0.1915], ["N", 0.6667, 0.8333, 0.1915], ["N", 0.5, 0.0, 0.1915], ["N", 0.6667, 0.3333, 0.1915], ["N", 0.8333, 0.6667, 0.1915], ["N", 0.8333, 0.1667, 0.1915], ["Ga", 0.0, 0.5, 0.2359], ["Ga", 0.1667, 0.8333, 0.2359], ["Ga", 0.0, 0.0, 0.2359], ["Ga", 0.1667, 0.3333, 0.2359], ["Ga", 0.3333, 0.6667, 0.2359], ["Ga", 0.3333, 0.1667, 0.2359], ["Ga", 0.5, 0.5, 0.2359], ["Ga", 0.6667, 0.8333, 0.2359], ["Ga", 0.5, 0.0, 0.2359], ["Ga", 0.6667, 0.3333, 0.2359], ["Ga", 0.8333, 0.6667, 0.2359], ["Ga", 0.8333, 0.1667, 0.2359], ["N", 0.1667, 0.6667, 0.2505], ["N", 0.3333, 1.0, 0.2505], ["N", 0.1667, 0.1667, 0.2505], ["N", 0.3333, 0.5, 0.2505], ["N", 0.5, 0.8333, 0.2505], ["N", 0.5, 0.3333, 0.2505], ["N", 0.6667, 0.6667, 0.2505], ["N", 0.8333, 1.0, 0.2505], ["N", 0.6667, 0.1667, 0.2505], ["N", 0.8333, 0.5, 0.2505], ["N", 0.0, 0.8333, 0.2505], ["N", 1.0, 0.3333, 0.2505], ["H", 0.3333, 1.0, 0.2736], ["H", 0.1667, 0.1667, 0.2736], ["H", 0.3333, 0.5, 0.2736], ["H", 0.5, 0.8333, 0.2736], ["H", 0.6667, 0.6667, 0.2736], ["H", 0.6667, 0.1667, 0.2736], ["H", 0.8333, 0.5, 0.2736], ["H", 0.0, 0.8333, 0.2736], ["H", 1.0, 0.3333, 0.2736], ["O", 0.5035, 0.9534, 0.6809], ["O", 0.0981, 0.4457, 0.7317], ["O", 0.7551, 0.0082, 0.7778], ["Be", 0.3117, 0.3479, 0.7926], ["Be", 0.7292, 0.2241, 0.6975], ["O", 0.6625, 0.638, 0.9095], ["Be", 0.7322, 0.815, 0.8347], ["Ti", 0.4744, 0.9584, 0.7264], ["Ti", 0.1858, 0.9917, 0.706], ["O", 0.6357, 0.5348, 0.7678], ["Be", 0.8627, 0.4952, 0.8864], ["O", 0.7644, 0.7711, 0.7183], ["Be", 0.7276, 0.1187, 0.8334], ["O", 0.8808, 0.5996, 0.7959], ["Be", 0.8579, 0.1592, 0.7855], ["O", 0.848, 0.2763, 0.7688], ["Be", 0.4789, 0.0069, 0.7969], ["O", 0.1049, 0.7467, 0.8349], ["Ti", 0.3708, 0.1681, 0.8927], ["O", 0.8031, 0.6247, 0.9588], ["N", 0.3263, 0.7051, 0.9541], ["O", 0.2324, 0.2719, 0.9064], ["Ti", 0.9685, 0.3794, 0.8339], ["Ti", 0.9722, 0.1362, 0.6954], ["O", 0.7428, 0.8116, 0.8701], ["Be", 0.6857, 0.6984, 0.6879], ["O", 0.479, 0.6137, 0.8601], ["O", 0.2133, 0.163, 0.7294], ["Be", 0.2187, 0.8437, 0.8128], ["O", 0.1564, 0.3961, 0.8567], ["O", 0.5585, 0.9715, 0.9591], ["O", 0.1913, 0.3189, 0.7705], ["O", 0.6736, 0.6541, 0.8201], ["O", 0.097, 0.044, 0.7811], ["O", 0.995, 0.4893, 0.8723], ["Be", 0.9275, 0.0684, 0.8332], ["O", 0.8638, 0.5998, 0.7348], ["Be", 0.6225, 0.8895, 0.7922], ["O", 0.6086, 0.8976, 0.7238], ["Ti", 0.1541, 0.6894, 0.9396], ["N", 0.2859, 0.6139, 0.6809], ["O", 0.1151, 0.7413, 0.9006], ["O", 0.8295, 0.1844, 0.9595], ["O", 0.8037, 0.3787, 0.8262], ["O", 0.5046, 0.3026, 0.914], ["O", 0.336, 0.0197, 0.7365], ["Be", 0.2502, 0.7352, 0.6931], ["N", 0.8556, 0.6155, 0.8664], ["Be", 0.9685, 0.268, 0.9421], ["O", 0.1171, 0.3233, 0.9571], ["O", 0.5921, 0.7521, 0.773], ["Ti", 0.7646, 0.5423, 0.8306], ["Be", 0.6796, 0.1053, 0.9449], ["Be", 0.2338, 0.7062, 0.7554], ["O", 0.6169, 0.3101, 0.9613], ["Be", 0.8534, 0.5294, 0.9451], ["O", 0.7814, 0.6276, 0.6753], ["Be", 0.5035, 0.2616, 0.6975], ["O", 0.3645, 0.1624, 0.6796], ["Be", 0.2261, 0.453, 0.7503], ["Be", 0.7765, 0.5298, 0.7666], ["O", 0.8477, 0.8091, 0.7688], ["Be", 0.1973, 0.3701, 0.9267], ["O", 0.6781, 0.3471, 0.7684], ["Be", 0.1763, 0.4561, 0.7003], ["Be", 0.6553, 0.307, 0.9265], ["O", 0.3675, 0.451, 0.8186], ["O", 0.2016, 0.8438, 0.6796], ["O", 0.2989, 0.6122, 0.768], ["Be", 0.0929, 0.8709, 0.9081], ["Be", 0.4865, 0.8292, 0.9414], ["Be", 0.7973, 0.7097, 0.8885], ["Be", 0.1941, 0.0874, 0.9444], ["Ti", 0.1659, 0.2404, 0.8688], ["Ti", 0.2759, 0.0766, 0.772], ["O", 0.5221, 0.5671, 0.6784], ["Ti", 0.4468, 0.2068, 0.8253], ["O", 0.6145, 0.1451, 0.725], ["Be", 0.1035, 0.1629, 0.7545], ["O", 0.4961, 0.7541, 0.9116], ["Be", 0.9489, 0.9201, 0.7914], ["Be", 0.341, 0.3192, 0.7235], ["Ti", 0.7716, 0.9099, 0.744], ["O", 0.2223, 0.0244, 0.914], ["O", 0.5143, 0.488, 0.9585], ["Be", 0.733, 0.2908, 0.7955], ["Be", 0.0824, 0.4313, 0.89], ["N", 0.939, 0.8531, 0.9061], ["O", 0.2168, 0.5089, 0.9115], ["Be", 0.2311, 0.6197, 0.8007], ["O", 0.3275, 0.1999, 0.9607], ["O", 0.8344, 0.3532, 0.7186], ["Be", 0.3181, 0.5253, 0.8423], ["N", 0.3355, 0.0084, 0.8061], ["Be", 0.6139, 0.9059, 0.6889], ["O", 0.7307, 0.1245, 0.8679], ["Be", 0.8362, 0.1469, 0.895], ["Be", 0.0394, 0.6786, 0.866], ["Be", 0.8857, 0.7587, 0.7363], ["Ti", 0.8338, 0.5136, 0.6979], ["O", 0.611, 0.8656, 0.8273], ["O", 0.8094, 0.1478, 0.6797], ["O", 0.3279, 0.6657, 0.8285], ["O", 0.7955, 0.4405, 0.9166], ["Be", 0.6729, 0.6732, 0.7824], ["O", 0.682, 0.8352, 0.6728], ["Be", 0.451, 0.737, 0.7679], ["Be", 0.5497, 0.3763, 0.76], ["O", 0.8816, 0.9248, 0.8207], ["Be", 0.7244, 0.2687, 0.7459], ["O", 0.1128, 0.3127, 0.6799], ["O", 0.9748, 0.2835, 0.9064], ["O", 0.9824, 0.5447, 0.6767], ["O", 0.2997, 0.1971, 0.8538], ["Be", 0.3524, 0.6366, 0.9225], ["N", 0.3993, 0.2579, 0.7875], ["O", 0.5698, 0.3983, 0.837], ["O", 0.6147, 0.1381, 0.8107], ["O", 0.3197, 0.4514, 0.7199], ["O", 0.4766, 0.1208, 0.8691], ["O", 0.0379, 0.0205, 0.9588], ["N", 0.8969, 0.1882, 0.8213], ["O", 0.65, 0.1646, 0.9167], ["Be", 0.5188, 0.5252, 0.834], ["O", 0.1765, 0.7397, 0.7841], ["O", 0.0342, 0.0207, 0.6782], ["O", 0.0468, 0.8708, 0.7263], ["O", 0.3027, 0.7799, 0.7261], ["N", 0.9415, 0.0941, 0.7349], ["O", 0.9947, 0.5363, 0.9581], ["Be", 0.658, 0.6174, 0.9444], ["O", 0.4795, 0.8974, 0.7743], ["O", 0.4889, 0.3342, 0.7259], ["Be", 0.5864, 0.7025, 0.8902], ["Be", 0.6102, 0.1281, 0.8838], ["O", 0.8258, 0.0136, 0.9114], ["Be", 0.4838, 0.3312, 0.9499], ["Ti", 0.8682, 0.908, 0.937], ["O", 0.1521, 0.828, 0.959], ["Be", 0.0361, 0.6427, 0.8045], ["Be", 0.3965, 0.5638, 0.6942], ["O", 0.6608, 0.3186, 0.6798], ["O", 0.9964, 0.0845, 0.8655], ["Be", 0.9491, 0.3658, 0.7414], ["Be", 0.8786, 0.9417, 0.8842], ["O", 0.071, 0.5075, 0.8064], ["Be", 0.4794, 0.7368, 0.8398], ["O", 0.7036, 0.7957, 0.9601]]}, "structure_after_r2scan": {"lattice_angstrom": [[9.567, 5.524, 0.0], [-9.567, 5.524, 0.0], [0.0, 0.0, 44.034]], "sites_fractional": [["Ga", 0.0006, 0.5059, 0.6364], ["Ga", 0.1709, 0.8333, 0.6383], ["Ga", 0.0054, 0.0001, 0.6363], ["Ga", 0.1631, 0.3326, 0.6379], ["Ga", 0.3269, 0.6568, 0.6396], ["Ga", 0.3394, 0.1698, 0.6385], ["Ga", 0.505, 0.5108, 0.6381], ["Ga", 0.6683, 0.8343, 0.6323], ["Ga", 0.4948, 0.9916, 0.6388], ["Ga", 0.6645, 0.332, 0.6366], ["Ga", 0.8304, 0.6635, 0.6348], ["Ga", 0.8297, 0.1668, 0.6366], ["N", 0.1678, 0.6682, 0.6222], ["N", 0.3356, 0.0016, 0.623], ["N", 0.1717, 0.1697, 0.6232], ["N", 0.3314, 0.4947, 0.6229], ["N", 0.4942, 0.8275, 0.6225], ["N", 0.5024, 0.3401, 0.6238], ["N", 0.6686, 0.668, 0.6199], ["N", 0.8405, 0.0062, 0.6219], ["N", 0.6608, 0.162, 0.6234], ["N", 0.8303, 0.4962, 0.6215], ["N", 0.0021, 0.8316, 0.6235], ["N", 0.9972, 0.3354, 0.6232], ["Ga", 0.1676, 0.6674, 0.5784], ["Ga", 0.334, 0.0003, 0.5788], ["Ga", 0.1684, 0.1681, 0.5787], ["Ga", 0.3332, 0.4996, 0.5788], ["Ga", 0.4975, 0.8322, 0.5784], ["Ga", 0.5, 0.3348, 0.5789], ["Ga", 0.6663, 0.6658, 0.5769], ["Ga", 0.8352, 0.0016, 0.5777], ["Ga", 0.6652, 0.1655, 0.5785], ["Ga", 0.8329, 0.4991, 0.5777], ["Ga", 0.0009, 0.8331, 0.5785], ["Ga", 0.0, 0.334, 0.5785], ["N", 0.0, 0.5, 0.5637], ["N", 0.1667, 0.8333, 0.5637], ["N", 0.0, 0.0, 0.5637], ["N", 0.1667, 0.3333, 0.5637], ["N", 0.3333, 0.6667, 0.5637], ["N", 0.3333, 0.1667, 0.5637], ["N", 0.5, 0.5, 0.5637], ["N", 0.6667, 0.8333, 0.5637], ["N", 0.5, 0.0, 0.5637], ["N", 0.6667, 0.3333, 0.5637], ["N", 0.8333, 0.6667, 0.5637], ["N", 0.8333, 0.1667, 0.5637], ["Ga", 0.0, 0.5, 0.5192], ["Ga", 0.1667, 0.8333, 0.5192], ["Ga", 0.0, 0.0, 0.5192], ["Ga", 0.1667, 0.3333, 0.5192], ["Ga", 0.3333, 0.6667, 0.5192], ["Ga", 0.3333, 0.1667, 0.5192], ["Ga", 0.5, 0.5, 0.5192], ["Ga", 0.6667, 0.8333, 0.5192], ["Ga", 0.5, 0.0, 0.5192], ["Ga", 0.6667, 0.3333, 0.5192], ["Ga", 0.8333, 0.6667, 0.5192], ["Ga", 0.8333, 0.1667, 0.5192], ["N", 0.1667, 0.6667, 0.5047], ["N", 0.3333, 1.0, 0.5047], ["N", 0.1667, 0.1667, 0.5047], ["N", 0.3333, 0.5, 0.5047], ["N", 0.5, 0.8333, 0.5047], ["N", 0.5, 0.3333, 0.5047], ["N", 0.6667, 0.6667, 0.5047], ["N", 0.8333, 1.0, 0.5047], ["N", 0.6667, 0.1667, 0.5047], ["N", 0.8333, 0.5, 0.5047], ["N", 0.0, 0.8333, 0.5047], ["N", 1.0, 0.3333, 0.5047], ["Ga", 0.1667, 0.6667, 0.4602], ["Ga", 0.3333, 1.0, 0.4602], ["Ga", 0.1667, 0.1667, 0.4602], ["Ga", 0.3333, 0.5, 0.4602], ["Ga", 0.5, 0.8333, 0.4602], ["Ga", 0.5, 0.3333, 0.4602], ["Ga", 0.6667, 0.6667, 0.4602], ["Ga", 0.8333, 1.0, 0.4602], ["Ga", 0.6667, 0.1667, 0.4602], ["Ga", 0.8333, 0.5, 0.4602], ["Ga", 0.0, 0.8333, 0.4602], ["Ga", 1.0, 0.3333, 0.4602], ["N", 0.0, 0.5, 0.4457], ["N", 0.1667, 0.8333, 0.4457], ["N", 0.0, 0.0, 0.4457], ["N", 0.1667, 0.3333, 0.4457], ["N", 0.3333, 0.6667, 0.4457], ["N", 0.3333, 0.1667, 0.4457], ["N", 0.5, 0.5, 0.4457], ["N", 0.6667, 0.8333, 0.4457], ["N", 0.5, 0.0, 0.4457], ["N", 0.6667, 0.3333, 0.4457], ["N", 0.8333, 0.6667, 0.4457], ["N", 0.8333, 0.1667, 0.4457], ["Ga", 0.0, 0.5, 0.4013], ["Ga", 0.1667, 0.8333, 0.4013], ["Ga", 0.0, 0.0, 0.4013], ["Ga", 0.1667, 0.3333, 0.4013], ["Ga", 0.3333, 0.6667, 0.4013], ["Ga", 0.3333, 0.1667, 0.4013], ["Ga", 0.5, 0.5, 0.4013], ["Ga", 0.6667, 0.8333, 0.4013], ["Ga", 0.5, 0.0, 0.4013], ["Ga", 0.6667, 0.3333, 0.4013], ["Ga", 0.8333, 0.6667, 0.4013], ["Ga", 0.8333, 0.1667, 0.4013], ["N", 0.1667, 0.6667, 0.3867], ["N", 0.3333, 1.0, 0.3867], ["N", 0.1667, 0.1667, 0.3867], ["N", 0.3333, 0.5, 0.3867], ["N", 0.5, 0.8333, 0.3867], ["N", 0.5, 0.3333, 0.3867], ["N", 0.6667, 0.6667, 0.3867], ["N", 0.8333, 1.0, 0.3867], ["N", 0.6667, 0.1667, 0.3867], ["N", 0.8333, 0.5, 0.3867], ["N", 0.0, 0.8333, 0.3867], ["N", 1.0, 0.3333, 0.3867], ["H", 0.3333, 1.0, 0.3636], ["H", 0.1667, 0.1667, 0.3636], ["H", 0.3333, 0.5, 0.3636], ["H", 0.5, 0.8333, 0.3636], ["H", 0.6667, 0.6667, 0.3636], ["H", 0.6667, 0.1667, 0.3636], ["H", 0.8333, 0.5, 0.3636], ["H", 0.0, 0.8333, 0.3636], ["H", 1.0, 0.3333, 0.3636], ["Ga", 0.9996, 0.504, 0.0009], ["Ga", 0.1664, 0.8352, 0.0012], ["Ga", 0.0066, 0.0047, 0.0015], ["Ga", 0.1636, 0.3337, 0.9983], ["Ga", 0.3333, 0.6707, 0.9971], ["Ga", 0.336, 0.172, 0.0017], ["Ga", 0.5006, 0.5002, 1.0], ["Ga", 0.6714, 0.8299, 1.0], ["Ga", 0.5063, 0.9952, 0.9991], ["Ga", 0.6614, 0.331, 0.0013], ["Ga", 0.8288, 0.6623, 0.0001], ["Ga", 0.8339, 0.1703, 0.0013], ["N", 0.168, 0.6687, 0.0147], ["N", 0.3385, 0.0015, 0.0131], ["N", 0.1679, 0.1715, 0.0154], ["N", 0.331, 0.5014, 0.0122], ["N", 0.5028, 0.8288, 0.0144], ["N", 0.4989, 0.3353, 0.0166], ["N", 0.6661, 0.6638, 0.0159], ["N", 0.8365, 0.0025, 0.0138], ["N", 0.6651, 0.1649, 0.015], ["N", 0.8315, 0.4973, 0.0151], ["N", 0.9976, 0.8325, 0.0144], ["N", 0.0008, 0.3376, 0.0146], ["Ga", 0.1675, 0.6667, 0.0589], ["Ga", 0.3349, 0.0005, 0.0584], ["Ga", 0.167, 0.1681, 0.0593], ["Ga", 0.333, 0.5005, 0.0576], ["Ga", 0.5001, 0.8321, 0.0585], ["Ga", 0.5001, 0.3343, 0.0597], ["Ga", 0.6663, 0.6659, 0.0593], ["Ga", 0.8333, 0.9999, 0.0587], ["Ga", 0.666, 0.1663, 0.059], ["Ga", 0.833, 0.4996, 0.0591], ["Ga", 0.999, 0.8326, 0.059], ["Ga", 0.0007, 0.3343, 0.0589], ["N", 0.0, 0.5, 0.0735], ["N", 0.1667, 0.8333, 0.0735], ["N", 0.0, 0.0, 0.0735], ["N", 0.1667, 0.3333, 0.0735], ["N", 0.3333, 0.6667, 0.0735], ["N", 0.3333, 0.1667, 0.0735], ["N", 0.5, 0.5, 0.0735], ["N", 0.6667, 0.8333, 0.0735], ["N", 0.5, 0.0, 0.0735], ["N", 0.6667, 0.3333, 0.0735], ["N", 0.8333, 0.6667, 0.0735], ["N", 0.8333, 0.1667, 0.0735], ["Ga", 0.0, 0.5, 0.118], ["Ga", 0.1667, 0.8333, 0.118], ["Ga", 0.0, 0.0, 0.118], ["Ga", 0.1667, 0.3333, 0.118], ["Ga", 0.3333, 0.6667, 0.118], ["Ga", 0.3333, 0.1667, 0.118], ["Ga", 0.5, 0.5, 0.118], ["Ga", 0.6667, 0.8333, 0.118], ["Ga", 0.5, 0.0, 0.118], ["Ga", 0.6667, 0.3333, 0.118], ["Ga", 0.8333, 0.6667, 0.118], ["Ga", 0.8333, 0.1667, 0.118], ["N", 0.1667, 0.6667, 0.1325], ["N", 0.3333, 1.0, 0.1325], ["N", 0.1667, 0.1667, 0.1325], ["N", 0.3333, 0.5, 0.1325], ["N", 0.5, 0.8333, 0.1325], ["N", 0.5, 0.3333, 0.1325], ["N", 0.6667, 0.6667, 0.1325], ["N", 0.8333, 1.0, 0.1325], ["N", 0.6667, 0.1667, 0.1325], ["N", 0.8333, 0.5, 0.1325], ["N", 0.0, 0.8333, 0.1325], ["N", 1.0, 0.3333, 0.1325], ["Ga", 0.1667, 0.6667, 0.1769], ["Ga", 0.3333, 1.0, 0.1769], ["Ga", 0.1667, 0.1667, 0.1769], ["Ga", 0.3333, 0.5, 0.1769], ["Ga", 0.5, 0.8333, 0.1769], ["Ga", 0.5, 0.3333, 0.1769], ["Ga", 0.6667, 0.6667, 0.1769], ["Ga", 0.8333, 1.0, 0.1769], ["Ga", 0.6667, 0.1667, 0.1769], ["Ga", 0.8333, 0.5, 0.1769], ["Ga", 0.0, 0.8333, 0.1769], ["Ga", 1.0, 0.3333, 0.1769], ["N", 0.0, 0.5, 0.1915], ["N", 0.1667, 0.8333, 0.1915], ["N", 0.0, 0.0, 0.1915], ["N", 0.1667, 0.3333, 0.1915], ["N", 0.3333, 0.6667, 0.1915], ["N", 0.3333, 0.1667, 0.1915], ["N", 0.5, 0.5, 0.1915], ["N", 0.6667, 0.8333, 0.1915], ["N", 0.5, 0.0, 0.1915], ["N", 0.6667, 0.3333, 0.1915], ["N", 0.8333, 0.6667, 0.1915], ["N", 0.8333, 0.1667, 0.1915], ["Ga", 0.0, 0.5, 0.2359], ["Ga", 0.1667, 0.8333, 0.2359], ["Ga", 0.0, 0.0, 0.2359], ["Ga", 0.1667, 0.3333, 0.2359], ["Ga", 0.3333, 0.6667, 0.2359], ["Ga", 0.3333, 0.1667, 0.2359], ["Ga", 0.5, 0.5, 0.2359], ["Ga", 0.6667, 0.8333, 0.2359], ["Ga", 0.5, 0.0, 0.2359], ["Ga", 0.6667, 0.3333, 0.2359], ["Ga", 0.8333, 0.6667, 0.2359], ["Ga", 0.8333, 0.1667, 0.2359], ["N", 0.1667, 0.6667, 0.2505], ["N", 0.3333, 1.0, 0.2505], ["N", 0.1667, 0.1667, 0.2505], ["N", 0.3333, 0.5, 0.2505], ["N", 0.5, 0.8333, 0.2505], ["N", 0.5, 0.3333, 0.2505], ["N", 0.6667, 0.6667, 0.2505], ["N", 0.8333, 1.0, 0.2505], ["N", 0.6667, 0.1667, 0.2505], ["N", 0.8333, 0.5, 0.2505], ["N", 0.0, 0.8333, 0.2505], ["N", 1.0, 0.3333, 0.2505], ["H", 0.3333, 1.0, 0.2736], ["H", 0.1667, 0.1667, 0.2736], ["H", 0.3333, 0.5, 0.2736], ["H", 0.5, 0.8333, 0.2736], ["H", 0.6667, 0.6667, 0.2736], ["H", 0.6667, 0.1667, 0.2736], ["H", 0.8333, 0.5, 0.2736], ["H", 0.0, 0.8333, 0.2736], ["H", 1.0, 0.3333, 0.2736], ["O", 0.5079, 0.9571, 0.6811], ["O", 0.1042, 0.4527, 0.732], ["O", 0.7635, 0.0151, 0.7778], ["Be", 0.3177, 0.3534, 0.793], ["Be", 0.7351, 0.2286, 0.698], ["O", 0.6662, 0.6443, 0.9096], ["Be", 0.7379, 0.8219, 0.8349], ["Ti", 0.4785, 0.9645, 0.7259], ["Ti", 0.191, 0.9976, 0.7063], ["O", 0.6416, 0.5407, 0.7684], ["Be", 0.8655, 0.4994, 0.8862], ["O", 0.7706, 0.7767, 0.7183], ["Be", 0.7328, 0.1239, 0.834], ["O", 0.8875, 0.6061, 0.7959], ["Be", 0.8635, 0.1656, 0.7859], ["O", 0.8549, 0.2833, 0.7694], ["Be", 0.4867, 0.0124, 0.7973], ["O", 0.1097, 0.752, 0.8349], ["Ti", 0.3776, 0.1697, 0.8921], ["O", 0.8054, 0.6272, 0.9588], ["N", 0.3301, 0.7094, 0.9544], ["O", 0.2357, 0.2804, 0.9053], ["Ti", 0.9741, 0.3862, 0.834], ["Ti", 0.9765, 0.1401, 0.6951], ["O", 0.749, 0.82, 0.8703], ["Be", 0.6898, 0.7019, 0.688], ["O", 0.4845, 0.6218, 0.8603], ["O", 0.2196, 0.1689, 0.7294], ["Be", 0.223, 0.8494, 0.8128], ["O", 0.1607, 0.4055, 0.8571], ["O", 0.5625, 0.9757, 0.9594], ["O", 0.1982, 0.3249, 0.7707], ["O", 0.6778, 0.6608, 0.8205], ["O", 0.1031, 0.05, 0.7809], ["O", 0.9993, 0.4966, 0.8723], ["Be", 0.9341, 0.0743, 0.8334], ["O", 0.8676, 0.6047, 0.7349], ["Be", 0.6296, 0.8976, 0.7923], ["O", 0.6125, 0.9008, 0.7241], ["Ti", 0.1572, 0.6923, 0.9395], ["N", 0.2913, 0.6184, 0.6815], ["O", 0.1193, 0.7458, 0.9008], ["O", 0.8316, 0.1897, 0.9594], ["O", 0.8091, 0.3853, 0.8265], ["O", 0.5064, 0.3081, 0.9138], ["O", 0.3443, 0.0272, 0.7369], ["Be", 0.2548, 0.7394, 0.6935], ["N", 0.8588, 0.6212, 0.8663], ["Be", 0.9709, 0.273, 0.942], ["O", 0.1194, 0.3263, 0.9569], ["O", 0.599, 0.7585, 0.7732], ["Ti", 0.7693, 0.5487, 0.8304], ["Be", 0.6813, 0.111, 0.9449], ["Be", 0.2397, 0.7108, 0.7555], ["O", 0.6191, 0.3155, 0.9612], ["Be", 0.8553, 0.5318, 0.945], ["O", 0.7861, 0.632, 0.6757], ["Be", 0.5085, 0.2687, 0.6973], ["O", 0.3695, 0.168, 0.6797], ["Be", 0.2323, 0.4587, 0.7505], ["Be", 0.7831, 0.5366, 0.7667], ["O", 0.8546, 0.8158, 0.7689], ["Be", 0.1966, 0.3742, 0.926], ["O", 0.6843, 0.3532, 0.7687], ["Be", 0.1811, 0.4611, 0.7005], ["Be", 0.6558, 0.3116, 0.9262], ["O", 0.3688, 0.4506, 0.8202], ["O", 0.207, 0.8483, 0.6798], ["O", 0.3061, 0.6185, 0.7682], ["Be", 0.0983, 0.8751, 0.9081], ["Be", 0.4904, 0.8344, 0.9415], ["Be", 0.8004, 0.715, 0.8883], ["Be", 0.1987, 0.0904, 0.9442], ["Ti", 0.1765, 0.2505, 0.8674], ["Ti", 0.2826, 0.0816, 0.7724], ["O", 0.5265, 0.5706, 0.6785], ["Ti", 0.4546, 0.2125, 0.825], ["O", 0.622, 0.1495, 0.7258], ["Be", 0.1108, 0.1683, 0.7547], ["O", 0.5003, 0.7607, 0.9118], ["Be", 0.9557, 0.9268, 0.7915], ["Be", 0.3468, 0.3245, 0.7239], ["Ti", 0.7756, 0.9131, 0.7442], ["O", 0.2269, 0.0289, 0.9138], ["O", 0.5165, 0.4924, 0.9584], ["Be", 0.7397, 0.2975, 0.7957], ["Be", 0.0878, 0.4391, 0.8895], ["N", 0.9438, 0.8566, 0.906], ["O", 0.2194, 0.5164, 0.9117], ["Be", 0.2376, 0.6267, 0.8007], ["O", 0.3304, 0.2035, 0.9607], ["O", 0.84, 0.3581, 0.719], ["Be", 0.3241, 0.5336, 0.8425], ["N", 0.3425, 0.0146, 0.8064], ["Be", 0.6153, 0.9061, 0.6893], ["O", 0.7391, 0.1309, 0.8687], ["Be", 0.8499, 0.1528, 0.8941], ["Be", 0.0432, 0.6836, 0.8658], ["Be", 0.8917, 0.7641, 0.7364], ["Ti", 0.8375, 0.517, 0.698], ["O", 0.6178, 0.8747, 0.8275], ["O", 0.8139, 0.1542, 0.6798], ["O", 0.3344, 0.6728, 0.8285], ["O", 0.798, 0.4442, 0.9164], ["Be", 0.6783, 0.679, 0.7829], ["O", 0.686, 0.8388, 0.673], ["Be", 0.4579, 0.7444, 0.768], ["Be", 0.557, 0.3829, 0.76], ["O", 0.8885, 0.9309, 0.821], ["Be", 0.7305, 0.2741, 0.7463], ["O", 0.1177, 0.3179, 0.6801], ["O", 0.9804, 0.2917, 0.9065], ["O", 0.9853, 0.5472, 0.6768], ["O", 0.3088, 0.2012, 0.8538], ["Be", 0.3569, 0.6426, 0.9224], ["N", 0.4053, 0.2636, 0.7876], ["O", 0.5755, 0.4056, 0.8372], ["O", 0.6207, 0.145, 0.8111], ["O", 0.3257, 0.4562, 0.7203], ["O", 0.4838, 0.1228, 0.869], ["O", 0.0426, 0.0219, 0.9589], ["N", 0.9032, 0.1945, 0.8217], ["O", 0.646, 0.1673, 0.9173], ["Be", 0.524, 0.5301, 0.8345], ["O", 0.1834, 0.7461, 0.7841], ["O", 0.0397, 0.0244, 0.6783], ["O", 0.0534, 0.8764, 0.7268], ["O", 0.3076, 0.7854, 0.7263], ["N", 0.9477, 0.0988, 0.7344], ["O", 0.9977, 0.5402, 0.9581], ["Be", 0.661, 0.6211, 0.9441], ["O", 0.4874, 0.9037, 0.7749], ["O", 0.4949, 0.3397, 0.7261], ["Be", 0.5912, 0.7095, 0.8903], ["Be", 0.6163, 0.1314, 0.8842], ["O", 0.8373, 0.0215, 0.9115], ["Be", 0.4852, 0.3355, 0.9496], ["Ti", 0.874, 0.9119, 0.9369], ["O", 0.1563, 0.8312, 0.9591], ["Be", 0.0424, 0.6492, 0.8046], ["Be", 0.4012, 0.5674, 0.6945], ["O", 0.6651, 0.323, 0.6802], ["O", 0.0051, 0.0932, 0.8655], ["Be", 0.9551, 0.3719, 0.7418], ["Be", 0.8871, 0.9485, 0.8841], ["O", 0.0768, 0.5144, 0.8064], ["Be", 0.4858, 0.7458, 0.8399], ["O", 0.709, 0.8004, 0.9602]]}, "definitions": "The barrier for holes is the channel's valence edge less the insulator's, and that for electrons is the insulator's conduction edge less the channel's. By our own rule, the glass's valence edge passes over one filled level for every 20 anions, which in oxides usually puts it 0.2 to 0.7 eV under the highest, and with nitrogen can put it further. Its conduction edge passes over up to as many empty levels that are spread over fewer than ten atoms.", "run_times": ["r²SCAN and HSE06 on the channel's crystal (4 atoms): 11 s on 16 vCPUs (Intel Xeon).", "melt, quench and vibrations of the glass with PET-MAD, 6 runs (139 atoms): 2,732 to 3,923 s each on 4 vCPUs (AMD EPYC, Intel Xeon).", "r²SCAN relaxation of the glass in the DFT code, 6 runs (139 atoms): 199 to 431 s each on 16 vCPUs (AMD EPYC, Intel Xeon).", "levels of the glass in the DFT code, once with HSE06 and twice with dielectric-dependent PBE0, 6 runs (139 atoms): 222 to 507 s each on 16 vCPUs (AMD EPYC, Intel Xeon).", "melt and quench of the insulator on the channel with PET-MAD, 10 runs (316 atoms): 957 to 1,997 s each on 16 vCPUs (AMD EPYC, Intel Xeon).", "r²SCAN relaxation of the stack in the DFT code, 10 runs (406 atoms): 292 to 930 s each on 16 vCPUs (AMD EPYC, Intel Xeon)."]}